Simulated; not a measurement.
{"formula": "Cs2LiVO4", "space_group": "Cmc2_1", "property": "electronic permittivity and Born charges", "method": {"name": "HSE06 perturbation theory, with the ions held, on the structure from r²SCAN", "program": "dft", "known_error": "In our tests of HSE06 on 19 crystals without moments, the electronic permittivity was typically 2% from the measured one, and at worst 35% too low."}, "notes": ["The indices and the reflectance, at normal incidence, hold well below the gap and above the vibrations, and the polarisability is by Clausius and Mossotti's relation. A single permittivity is a mean over directions, and the single index and the reflectance follow from the mean electronic permittivity. The principal indices are listed lowest first, and the birefringence is their spread.", "Tensors have x along a and y in the plane of a and b, and a Born tensor is that of the atom at its site's listed position, with a row for each direction of the field. An element's sites are numbered in the structure's order.", "The structure's stability wasn't tested in HSE06.", "The remaining notes are on the crystal's structure and ground state.", "In a chromate or an alkali metal's vanadate, the gap in r²SCAN can be too wide, as four were by 15 to 23% in our tests."], "values": {"electronic_permittivity": 2.87, "refractive_index": 1.7, "principal_refractive_indices": [1.684, 1.698, 1.703], "birefringence": 0.019, "reflectance_below_the_gap": 0.067, "electronic_polarisability_Å3_per_formula_unit": 13.9, "electronic_permittivity_tensor": [[2.9, 0, 0], [0, 2.84, 0], [0, 0, 2.88]], "born_charges_e": [{"site": "Cs1", "mean": 1.39, "tensor": [[1.49, 0, 0], [0, 1.39, -0.1], [0, -0.03, 1.3]]}, {"site": "Cs2", "mean": 1.37, "tensor": [[1.34, 0, 0], [0, 1.27, -0.04], [0, 0.04, 1.5]]}, {"site": "Li", "mean": 1.1, "tensor": [[1.29, 0, 0], [0, 0.74, 0.15], [0, 0.27, 1.28]]}, {"site": "V", "mean": 3.18, "tensor": [[3.23, 0, 0], [0, 3.03, -0.03], [0, 0.12, 3.27]]}, {"site": "O1", "mean": -1.75, "tensor": [[-1.15, 0, 0], [0, -2.85, -0.41], [0, -0.39, -1.24]]}, {"site": "O2", "mean": -1.74, "tensor": [[-1.1, 0, 0], [0, -1.43, 0.79], [0, 0.63, -2.68]]}, {"site": "O3", "mean": -1.78, "tensor": [[-2.55, -0.39, -0.83], [-0.35, -1.07, -0.18], [-0.86, -0.22, -1.72]]}]}, "structure": {"cell": {"a": 6.029, "b": 12.244, "c": 8.2}, "sites": [["Cs", "4a", 0, 0.0704, 0], ["Cs", "4a", 0, 0.3935, 0.1363], ["Li", "4a", 0, 0.2044, 0.4144], ["V", "4a", 0, 0.2999, 0.6961], ["O", "4a", 0, 0.1629, 0.6508], ["O", "4a", 0, 0.3612, 0.5084], ["O", "8b", 0.2344, 0.3356, 0.8021]], "relaxed_in": "r²SCAN", "starting_structure": "a measured one from the Crystallography Open Database"}, "ground_state": {"method": "r²SCAN", "program": "dft", "energy_above_hull_meV_per_atom": 0, "magnetic_order": "none"}, "run_times": {"this_property": ["HSE06 single point (16 atoms, 12 k-points): 15 s on 16 vCPUs (AMD EPYC).", "HSE06 DFPT permittivity and Born charges with their ground state (16 atoms, 12 k-points, further k-points of its own for the field's response): 30 s on 16 vCPUs (AMD EPYC).", "Together these used 12 vCPU-minutes."]}}